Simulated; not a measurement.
{"formula": "Ni3B", "space_group": "I-4", "property": "plasma frequency and Fermi velocity", "method": {"name": "r²SCAN", "program": "The DFT code and BoltzTraP2 26.3.1", "known_error": "In our tests on 28 metals, its plasma frequencies missed the measured ones by 13% in the median and were mostly too high, most of all in the magnets Fe and FeSn, at 1.7 and 2.6 times the measured."}, "notes": ["BoltzTraP2 interpolated the bands from 1498 irreducible k-points. The sums over the Fermi surface are at 300 K, without spin–orbit coupling. The plasma frequency is Drude's, unscreened. All electrons are taken to have one mean free path λ, which isn't calculated. Correlations that make electrons heavier are left out."], "values": {"plasma_frequency_eV": 2.93, "rms_fermi_velocity_1e5_m_per_s": 2.14, "resistivity_times_mean_free_path_1e-16_ohm_m2": 13.0, "lowest_plasma_frequency_eV": 2.36, "highest_plasma_frequency_eV": 3.83, "resistivity_times_mean_free_path_along_best_axis_1e-16_ohm_m2": 8.36, "resistivity_times_mean_free_path_along_worst_axis_1e-16_ohm_m2": 18.1}, "structure": {"cell": {"a": 8.353, "c": 4.15}, "sites": [["Ni", "8g", 0.0177, 0.1397, 0.2398], ["Ni", "8g", 0.0889, 0.6032, 0.0055], ["Ni", "8g", 0.1859, 0.7127, 0.521], ["B", "8g", 0.0259, 0.2108, 0.7394]], "relaxed_in": "r²SCAN", "starting_structure": "a guess, made by putting other elements into another crystal's structure, and relaxing or resizing it with learned potentials"}, "ground_state": {"method": "r²SCAN", "program": "dft", "energy_above_hull_meV_per_atom": 41, "magnetic_order": "none"}, "notes_on_the_results": {"notes": ["The plasma frequency is 2.36 eV in the ab plane and 3.83 along c, with a root mean square of 2.93. On their own k-mesh, these sums have 0.65 states per eV and atom at the Fermi level.", "The resistivity times λ is 18.1 × 10⁻¹⁶ Ω m² in the ab plane and 8.36 along c, with a harmonic mean of 13.0.", "The remaining notes are on the crystal's structure and ground state.", "The crystal lies 41 meV per atom above another structure of this formula, a measured one (COD 8102955) in space group Pnma."]}, "run_times": {"this_property": ["r²SCAN single point with band energies, 9 runs (16 atoms, 320 k-points): from 17 s (bands at 96 k-points) to 44 s (bands at 499 k-points) on 16 vCPUs, summing to 5.1 min.", "BoltzTraP2, band interpolation and Boltzmann transport, 4 runs (16 atoms, 11 bands): from 5 s (96 irreducible k-points) to 14 s (1,498 irreducible k-points) on 4 vCPUs (Intel Xeon), summing to 30 s.", "Together these used 84 vCPU-minutes."]}}